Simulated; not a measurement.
{"formula": "TiTaSnC", "space_group": "P-6m2", "property": "plasma frequency and Fermi velocity", "method": {"name": "r²SCAN", "program": "The DFT code and BoltzTraP2 26.3.1", "known_error": "In our tests on 28 metals, its plasma frequencies missed the measured ones by 13% in the median and were mostly too high, most of all in the magnets Fe and FeSn, at 1.7 and 2.6 times the measured."}, "notes": ["BoltzTraP2 interpolated the bands from 340 irreducible k-points. The sums over the Fermi surface are at 300 K, without spin–orbit coupling. The plasma frequency is Drude's, unscreened. All electrons are taken to have one mean free path λ, which isn't calculated. Correlations that make electrons heavier are left out.", "The remaining notes are on the crystal's structure and ground state.", "r²SCAN puts grey tin, the reference for Sn, about 0.1 eV per atom too far below white tin, the metal (against the real difference in Mehl et al., arXiv:2010.07168). So a metal's formation energy can be about 0.1 eV too high for each Sn atom, as our fit to measured intermetallics also finds, with a wide scatter. That changes its energy above the hull only where elemental Sn is a competing phase."], "values": {"plasma_frequency_eV": 4.86, "rms_fermi_velocity_1e5_m_per_s": 4.95, "resistivity_times_mean_free_path_1e-16_ohm_m2": 12.1, "lowest_plasma_frequency_eV": 2.92, "highest_plasma_frequency_eV": 5.59, "resistivity_times_mean_free_path_along_best_axis_1e-16_ohm_m2": 9.2, "resistivity_times_mean_free_path_along_worst_axis_1e-16_ohm_m2": 31.7}, "structure": {"cell": {"a": 3.168, "c": 13.929}, "sites": [["Ti", "2g", 0, 0, 0.3342], ["Ta", "2h", "1/3", "2/3", 0.167], ["Sn", "1a", 0, 0, 0], ["Sn", "1d", "1/3", "2/3", 0.5], ["C", "2i", "2/3", "1/3", 0.2548]], "relaxed_in": "r²SCAN", "starting_structure": "a calculated one from the Open Quantum Materials Database"}, "ground_state": {"method": "r²SCAN", "program": "dft", "energy_above_hull_meV_per_atom": 58, "magnetic_order": "none"}, "notes_on_the_results": {"notes": ["The plasma frequency is 5.59 eV in the ab plane and 2.92 along c, with a root mean square of 4.86. On their own k-mesh, these sums have 0.56 states per eV and atom at the Fermi level.", "The resistivity times λ is 9.20 × 10⁻¹⁶ Ω m² in the ab plane and 31.7 along c, with a harmonic mean of 12.1."]}, "run_times": {"this_property": ["r²SCAN single point with band energies, 2 runs (8 atoms, 432 k-points): 25 s (bands at 81 k-points) and 33 s (bands at 144 k-points) on 4 vCPUs (Intel Xeon).", "r²SCAN single point with band energies, 3 runs (8 atoms, 432 k-points): from 9 s to 18 s (both of those: bands at 320 k-points) on 16 vCPUs, summing to 36 s.", "BoltzTraP2, band interpolation and Boltzmann transport, 3 runs (8 atoms, 8 bands): from 7 s (81 irreducible k-points) to 9 s (340 irreducible k-points) on 4 vCPUs (AMD EPYC), summing to 23 s.", "Together these used 15 vCPU-minutes."]}}